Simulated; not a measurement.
{"formula": "Y5BiTe4", "space_group": "Immm", "property": "band gap", "method": {"name": "HSE06, without phonons or spin–orbit coupling", "program": "dft", "known_error": "In our tests HSE06 closed several narrow gaps, of up to 0.3 eV, and an optical one of 0.75 eV. A zero can also be false where the real crystal has a lower symmetry."}, "notes": ["The calculation keeps the crystal's symmetry, so it could miss a gap that needs orbitals or charges to order, or atoms to pair."], "structure": {"cell": {"a": 4.363, "b": 6.168, "c": 21.82}, "sites": [["Y", "2a", 0, 0, 0], ["Y", "4i", 0, 0, 0.2002], ["Y", "4i", 0, 0, 0.3993], ["Bi", "2d", 0.5, 0, 0.5], ["Te", "4j", 0.5, 0, 0.1004], ["Te", "4j", 0.5, 0, 0.2995]], "relaxed_in": "r²SCAN+rVV10", "starting_structure": "a calculated one from the Alexandria database"}, "values": {"band_gap_eV": 0.0, "band_gap_with_spin_orbit_eV": null}, "ground_state": {"method": "r²SCAN+rVV10", "program": "dft", "energy_above_hull_meV_per_atom": 23, "band_gap_eV": 0.0, "band_gap_with_spin_orbit_eV": 0.0, "magnetic_order": "none"}, "notes_on_the_results": {"notes": ["HSE06 with spin–orbit coupling wasn't run, since so plain a metal would have no gap with it either."]}, "run_times": {"this_property": ["HSE06 single point with band energies (10 atoms, 64 k-points, bands at 7 k-points): 31 s on 16 vCPUs (AMD EPYC)."]}}